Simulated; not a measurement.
{"property": "migration barrier of a dopant or an impurity", "host": "GaN", "host_structure": "wurtzite", "guest": "Sn", "defect": "interstitial Sn", "charge": 4, "unpaired_electrons": 0, "choice_of_charge": "A rough first look in r²SCAN tried the charges +4, +2 and 0. This one was taken as the lowest of those over part of the gap. It needn't be the stable one at a given Fermi level.", "definition": "The highest point of the lowest path that was found on which the guest can travel without end in at least one direction, counted from the defect's lowest form (a form is a relaxed local minimum), at a fixed charge and spin. As for diffusion in equilibrium, the path needn't pass through that form, though a guest that starts there has to get out of it first. The guest may take a host atom's site while that atom stays beside it (within 3.3 Å for the lowest form, unless the path has a lower one, and about 4.7 Å on the way, or 0.3 Å more in the larger cell). It leaves out the energy to form the defect, and any trapping at others.", "method": "Plane-wave PAW DFT in our DFT code, on the host's r²SCAN lattice, with the supercell fixed and all atoms free. Forms were relaxed from many starts and joined by climbing-image elastic bands, in r²SCAN at 420 eV, in 96 sites with one mean-value k-point. The search then went on from its low forms and hops in 300 sites with one mean-value k-point. In all it took 181 relaxations and 112 bands in r²SCAN. r²SCAN's barrier is from single points on the deciding structures, at 520 eV with 2×2×2 k-points. HSE06's adds to each of those the change from r²SCAN to HSE06 in the 96-site cell, where both relaxed the forms and the bands. HSE06 had no search of its own. The barrier has no spin polarisation. Single points at 420 eV, with the searches' k-points, then tested the lowest form and the highest saddle against r²SCAN's triplet and, if that lay under 2.5 eV above, against a start with opposite spins. Warnings about magnetism can come from those. A charged cell has a uniform background, and no correction, which would nearly cancel in a barrier. There is no zero-point, thermal, spin–orbit or added dispersion term.", "known_errors": "Against measured barriers of interstitials, r²SCAN missed 13 in covalent semiconductors, mostly silicon, by 0.11 eV on average (at worst 0.75 too low); 5 of H, Li and He in TiO₂, SnO₂ and In₂O₃ by 0.42 eV on average (at worst 1.15 too low); and 10 loosely measured ones, most in nitrides, by 0.43 eV on average (at worst 1.15 too low). HSE06 did about as well. None was of a halogen or in HfO₂, ZrO₂ or Al₂O₃, and a measured barrier can include trapping or be along a harder direction. The search can miss a lower form or path. A second one, with other random starts and twice the effort, moved 3 of 97 barriers by over 0.1 eV. VASP, on the same structures, came within 0.02 eV of 18 r²SCAN barriers of closed-shell defects in hosts with a gap, on average, and 0.11 at worst.", "doubts": ["Some of these results are doubtful; see the notes after them."], "migration_barrier_eV": {"r2SCAN": 2.0, "HSE06": 2.06}, "r2SCAN_barrier_is_for_travel": "within the (0 0 1) plane", "directions": {"about": "These are r²SCAN's as relaxed, and those by extent count from form A. Directions and planes are in the conventional cell, and stand for their equivalents, which together may span more dimensions than one path does. All but the lowest had a lighter search, and so are upper bounds.", "r2SCAN_barriers_by_extent_of_travel_eV": {"within the (0 0 1) plane": 1.99, "in all three dimensions": 2.48}}, "path": {"about": "Structures and energies here are r²SCAN's as relaxed, before the final single points, and energies count from form A. A letter stands for all of a form's copies by symmetry, and a hop may be taken either way. Up to five of the lowest forms are listed, with those on the path. Other atoms than those named may lie well off their sites.", "forms": {"A": {"r2SCAN_energy_eV": 0.0, "is": "Sn on a site of Ga, with a displaced Ga atom 3.1 Å from it. Nearest to the guest are 4 N at 2.03 to 2.07 Å."}, "B": {"r2SCAN_energy_eV": 0.23, "is": "Sn on a site of Ga, with a displaced Ga atom 2.8 Å from it. Nearest to the guest are 4 N at 2.01 to 2.08 Å."}, "C": {"r2SCAN_energy_eV": 0.25, "is": "Sn on a site of Ga, with a displaced Ga atom 2.8 Å from it. Nearest to the guest are 4 N at 2.00 to 2.11 Å."}, "D": {"r2SCAN_energy_eV": 0.44, "is": "Sn on a site of Ga, with a displaced Ga atom 2.6 Å from it. Nearest to the guest are 4 N at 1.97 to 2.17 Å."}, "E": {"r2SCAN_energy_eV": 0.44, "is": "Sn on a site of Ga, with a displaced Ga atom 2.8 Å from it. Nearest to the guest are 4 N at 1.99 to 2.07 Å."}, "F": {"r2SCAN_energy_eV": 1.26, "is": "Sn between the sites. Nearest to the guest are 1 N at 1.98 Å and 4 N at 2.21 Å."}}, "hops": [{"hop": 1, "between": ["F", "A"], "largest_moves": "Ga by 2.5 Å, Sn by 1.6 Å and Ga by 1.1 Å", "r2SCAN_energies_along_it_eV": [1.25, 1.99, 1.37, 0.3, 0.33, 0.24, 0.0], "is_the_highest": true}, {"hop": 2, "between": ["F", "F"], "largest_moves": "Ga by 1.0 Å, Ga by 1.0 Å and Sn by 0.8 Å", "r2SCAN_energies_along_it_eV": [1.25, 1.51, 1.52, 1.48, 1.26]}], "a_sequence_of_hops_that_repeats": [1, 2, 1], "at_the_highest_saddle": "Nearest to the guest are 3 N at 1.96 to 2.10 Å."}, "r2SCAN_as_relaxed_by_sites_in_the_supercell_eV": {"96": 1.94, "300": 1.99, "96, for the larger cell's form and saddle": 1.94}, "structures": {"about": "The cells are the host's r²SCAN ones. The atoms are those within 4.5 Å of the guest, in Å from it, as r²SCAN relaxed them. The saddle needn't lie beside the lowest form.", "space_group": "P6_3mc (186)", "conventional_cell_ang": [[3.183, 0.0, 0.0], [-1.591, 2.757, 0.0], [0.0, 0.0, 5.183]], "supercell_ang": [[0.0, 0.0, 15.55], [15.915, 0.0, 0.0], [-7.957, 13.783, 0.0]], "lowest_form": ["Sn 0.00 0.00 0.00", "N -1.64 0.94 -0.73", "N 0.05 -0.03 2.03", "N 1.74 0.82 -0.77", "N 0.16 -1.91 -0.78", "Ga 2.18 -1.27 -1.84", "Ga -1.60 0.92 2.60", "Ga -1.58 2.79 -0.04", "Ga -3.21 -0.03 -0.04", "Ga 1.67 2.79 -0.05", "Ga -1.58 -2.84 -0.05", "Ga 1.67 0.92 2.64", "Ga 0.03 -1.91 2.64", "N 0.02 -0.01 -3.28", "Ga -1.62 0.93 -2.70", "Ga 1.56 1.04 -2.77", "Ga -0.12 -1.88 -2.77", "Ga 3.36 0.03 0.15", "Ga 1.65 -2.94 0.15", "N -1.54 2.72 1.90", "N -3.13 -0.03 1.90", "N 1.64 2.71 1.89", "N -1.53 -2.78 1.89", "N 0.06 3.62 -0.70", "N -3.11 -1.86 -0.70", "N 3.19 -1.85 -0.43", "N 3.24 -0.01 2.02", "N 1.63 -2.81 2.03", "Ga 0.05 3.65 2.54", "Ga -3.14 -1.87 2.54"], "highest_saddle": ["Sn 0.00 0.00 0.00", "N -0.16 0.97 1.70", "N 1.53 -0.07 -1.32", "N -1.77 0.00 -1.13", "N 1.33 -1.67 1.23", "Ga -0.96 1.37 -2.05", "Ga 1.57 -2.01 -0.75", "Ga 1.59 0.08 2.20", "N -1.73 -1.73 1.27", "Ga -1.85 -1.97 -0.69", "Ga -1.89 0.05 2.14", "N -0.16 -2.71 -1.31", "N -0.21 2.93 -1.44", "Ga 3.07 0.97 -0.63", "Ga -0.18 -2.72 1.97", "N 3.02 0.98 1.32", "Ga -0.17 2.89 2.00", "Ga 1.47 0.03 -3.29", "Ga -3.44 0.97 -0.55", "N -3.37 0.99 1.37", "N -0.21 1.02 -3.81", "Ga 1.44 3.72 -0.67", "N 1.41 3.72 1.28", "Ga -1.78 3.81 -0.63", "Ga -0.15 -2.74 -3.28", "N 3.01 2.79 -1.30", "N 1.45 0.06 4.06", "N -1.76 3.74 1.30", "N 3.13 -2.79 -1.35", "N -1.79 0.05 4.03", "Ga -1.86 -0.06 -4.01", "N -3.29 2.76 -1.31", "Ga 3.04 -2.70 1.93"]}, "notes_on_the_results": {"doubts": ["In r²SCAN a form with the displaced host atom further from the guest, or the host further rearranged, lies up to 0.5 eV below the lowest compact form. It isn't the zero here, so the barrier may be too low by that much, or the defect may break up before it travels."]}, "warnings_in_any_run_including_those_set_aside": {"cutoff_below_recommended": "The cutoff of 420 eV is below the recommended 500 eV.", "neb_end_point": "The first end point is at least 0.017 eV higher than another geometry on the same side of the energy maximum, so the barrier from this end point is underestimated.", "lost_moment": "An atom or the cell lost its initial magnetic moment."}, "run_times": ["a first look at one charge, with several r²SCAN relaxations side by side, in our DFT code (97 atoms): 212 s on 16 vCPUs (AMD EPYC).", "a stretch of the search, which is many r²SCAN relaxations and elastic bands, in our DFT code, 5 runs (97 to 301 atoms): 1,594 to 6,922 s each on 16 vCPUs (AMD EPYC).", "r²SCAN single point, in our DFT code, 2 runs (97 atoms): 23 to 40 s each on 16 vCPUs (AMD EPYC, Intel Xeon).", "r²SCAN single point, at the higher cutoff and on the finer mesh, in our DFT code, 2 runs (301 atoms): 532 to 574 s each on 16 vCPUs (AMD EPYC).", "relaxations in r²SCAN and then in HSE06, in our DFT code (97 atoms): 93 s on 16 vCPUs (AMD EPYC).", "elastic bands in r²SCAN and then in HSE06, with their ends' relaxations, in our DFT code (97 atoms): 526 s on 16 vCPUs (AMD EPYC).", "HSE06 single point, in our DFT code (97 atoms): 92 s on 16 vCPUs (AMD EPYC).", "r²SCAN single points that test a closed shell against spin-polarised states, in our DFT code, 3 runs (97 to 301 atoms): 60 to 700 s each on 16 vCPUs (AMD EPYC)."]}